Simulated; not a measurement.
{"formula": "Pt2AgAu", "space_group": "P4mm", "property": "optical response and colour of a metal", "method": {"name": "r²SCAN", "program": "dft", "known_error": "In our tests on 21 metals, its reflectance near 633 nm missed the measured one by 4 percentage points in the median, but by 19 to 28 in copper, TiN and AuAl₂, and in an earlier test by 38 in VN."}, "notes": ["The spectrum is that of independent particles, without local fields or spin–orbit coupling. The free electrons' damping isn't calculated, but taken as 0.1 eV. The transitions between bands are smeared by 0.1 eV, and their lifetimes, which would smooth peaks and dips, are left out.", "A reflectance is a flat surface's at normal incidence, and the colour is that of its mirror reflection in daylight. They and ε are means over polarisations. The film is free-standing and has that mean ε, and the sunlight is AM1.5G. The sphere is far smaller than the wavelength, and a value for a range is a mean over photon energy.", "r²SCAN puts the filled d bands of Ag and Au too high, so any transitions from them begin too low, in a true metal by some tenths of an eV.", "The lowest plasmon is taken as the first energy at which ε₁ rises through zero with an ε₂ under 2, or under 5 if that zero is sharp. The strongest peak of energy loss can lie far higher. Over 8 eV ε₁ often grazes zero, so the plasmon can be many eV wide, and another zero could have counted. Its energy hasn't been tested against measurement."], "caution": "The crystal's structure or ground state is in some doubt; see the notes after the results.", "values": {"unscreened_plasma_energy_of_free_electrons_eV": 6.03, "least_unscreened_plasma_energy_over_polarisations_eV": 4.55, "polarisation_of_plasmon_and_onset": "across c", "lowest_plasmon_eV": 23.87, "interband_onset_eV": null, "reflectance_percent": {"450 nm": 60, "550 nm": 64, "633 nm": 67, "650 nm": 67}, "permittivity_at_633_nm": {"ε1": -11, "ε2": 19}, "interband_ε2": {"0.5 eV": 68, "0.75 eV": 54, "1 eV": 46, "1.25 eV": 34, "1.5 eV": 26, "2 eV": 18, "3 eV": 11, "5 eV": 4.9}, "plasmonic_quality_−ε1/ε2_at_633_nm": 0.59, "colour_CIELAB": {"L*": 84, "a*": 0, "b*": 4, "C*": 4}, "sunlight_absorbed_by_an_opaque_piece_percent": 30, "daylight_through_a_10_nm_film_percent": 24, "width_of_hyperbolic_range_eV": 0.0, "absorption_of_a_small_sphere_in_water_um2_per_um3": {"400 to 700 nm": 17, "700 to 1350 nm": 3.5}, "mean_interband_ε2_from_800_to_2500_nm": 44}, "structure": {"cell": {"a": 2.8, "c": 8.288}, "sites": [["Pt", "1a", 0, 0, 0], ["Pt", "1b", 0.5, 0.5, 0.2365], ["Ag", "1a", 0, 0, 0.4872], ["Au", "1b", 0.5, 0.5, 0.7475]], "relaxed_in": "r²SCAN", "starting_structure": "a calculated one from the Alexandria database"}, "ground_state": {"method": "r²SCAN", "program": "dft", "energy_above_hull_meV_per_atom": 41, "magnetic_order": "none"}, "notes_on_the_results": {"notes": ["The free electrons' plasma energy is 6.03 eV (6.6 across c and 4.5 along c). The plasmon is given for light polarised across c, where the crystal conducts best. That polarisation's ε₁ first rises through zero at 5.54 eV, but with an ε₂ of 4.4 that is too damped to count as a plasmon. With such a loss a zero counts only if its width is under a fifth of its energy, and this one's width is 3.80 eV. The lowest zero that is sharp, or has little loss, is the plasmon at 23.87 eV.", "For light polarised across c, the ε₂ of the transitions between bands is already over 1 at 0.3 eV, the lowest energy that is looked at, so no onset is given. A clear window, in which it stays under 1 just above the plasmon, is looked for only where the plasmon lies under 5 eV.", "At 633 nm, depending on the polarisation, it reflects 69% across c and 63% along c, a contrast of 6 points.", "The absorption of a small sphere of it in water has no strong, clear peak between 0.5 and 5 eV, but rises to 88 μm² per μm³ by 5 eV. The sphere's plasmon needs ε₁ near −3.5 and a small ε₂.", "From 5.54 eV to 5.71 eV, ε₁ is negative for one polarisation and positive for another. But to count as hyperbolic it has to be larger in size than ε₂ in both, and no such range is 0.05 eV wide. Within that stretch it comes nearest at 5.61 eV, where ε is 0.16 + 4.4i across c and −0.17 + 4.4i along c.", "The remaining notes are on the crystal's structure and ground state.", "Another structure of this formula, one from our own calculations in space group P2/m, lies 41 meV per atom below the crystal.", "Spin–orbit coupling takes the ground state's density of states at the Fermi level from 0.78 to 0.61 per eV per atom. So large a change may come from a sharp peak, and is then unreliable."]}, "run_times": {"this_property": ["r²SCAN single point with independent-particle optics (4 atoms, 968 k-points, 484-point k-mesh for the optics, 71 bands, k·p interpolation between the k-points): 38 s on 4 vCPUs (Intel Xeon)."]}}